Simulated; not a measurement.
{"formula": "MgHfRhIn", "space_group": "P4mm", "property": "Bader charges", "method": {"name": "r²SCAN, with Bader's analysis of the density", "program": "our DFT code", "known_error": "In our tests on over 100 crystals, our DFT code's and VASP's mean charges of an element differed by 0.01 e in the median, and by about 0.3 e at most, in perchlorates, where our DFT code's match a calculation with all the electrons."}, "notes": ["A Bader charge is not an oxidation state: in a salt it's usually smaller, and in an alloy it also counts how the atoms share the space.", "Our own script averages the atoms' charges, and gives any maximum of the density on a bond between two like atoms of a non-metal or metalloid to those atoms.", "Electrons between the atoms, as in an electride, count as an atom's unless the density has a maximum there.", "The values leave out spin–orbit coupling."], "caution": "The crystal's structure or ground state is in some doubt; see the notes after the results.", "structure": {"cell": {"a": 3.168, "c": 7.517}, "sites": [["Mg", "1a", 0, 0, 0], ["Hf", "1a", 0, 0, 0.4238], ["Rh", "1b", 0.5, 0.5, 0.2152], ["In", "1b", 0.5, 0.5, 0.7149]], "relaxed_in": "r²SCAN", "starting_structure": "a calculated one from the Alexandria database"}, "values": {"mean_charges_e": {"Mg": 1.56, "Hf": 1.36, "Rh": -1.94, "In": -0.97}, "mean_basin_volumes_Å3": {"Mg": 6.2, "Hf": 15.0, "Rh": 25.7, "In": 28.6}}, "ground_state": {"method": "r²SCAN", "program": "our DFT code", "energy_above_hull_meV_per_atom": 45, "magnetic_order": "ferromagnetic", "kind_of_order_is_decided_in_this_method": false}, "notes_on_the_results": {"notes": ["The remaining notes are on the crystal's structure and ground state.", "The magnetic order is undecided, since the lowest states are too close to rank with confidence. DFT often gives a metal weak moments that the real one lacks, so this one's may not be real."]}, "run_times": {"this_property": ["Our DFT code, r²SCAN single point with Bader charges (4 atoms, 2,700 k-points, spin-polarised): 2.2 min on 4 vCPUs (AMD EPYC)."]}}